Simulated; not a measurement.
{"formula": "TlYP2S6", "space_group": "P2_1", "property": "band gap under pressure", "method": {"name": "r²SCAN, from cells of slightly less and more volume with the shape and atoms relaxed, at 0 K", "program": "dft", "known_error": "In our tests of r²SCAN on nine mostly stiff crystals without moments, the gap's dE/d ln V was on average 1.0 eV from the measured one and its dE/dP 7 meV per GPa, though a soft crystal's error per GPa can be many times that."}, "notes": ["The slopes leave out spin–orbit coupling, which can change them.", "The remaining notes are on the crystal's structure and ground state.", "The gap in r²SCAN is typically 20 to 30% too narrow, by our tests."], "values": {"gap_slope_with_pressure_meV_per_GPa": -194, "gap_slope_with_log_volume_eV": 4.42, "least_direct_gap_slope_with_log_volume_eV": 3.9, "hydrostatic_bulk_modulus_GPa": 22.7}, "structure": {"cell": {"a": 6.5, "b": 7.318, "c": 10.138, "beta": 92.95}, "sites": [["Tl", "2a", 0.1872, 0, 0.4992], ["Y", "2a", 0.2851, 0.774, 0.9984], ["P", "2a", 0.1714, 0.2861, 0.8314], ["P", "2a", 0.3021, 0.5123, 0.7141], ["S", "2a", 0.099, 0.6989, 0.2485], ["S", "2a", 0.098, 0.7149, 0.7369], ["S", "2a", 0.1269, 0.4059, 0.011], ["S", "2a", 0.3374, 0.4261, 0.5319], ["S", "2a", 0.4008, 0.093, 0.8391], ["S", "2a", 0.4435, 0.0801, 0.1663]], "relaxed_in": "r²SCAN", "starting_structure": "a guess, made by putting other elements into another crystal's structure, and relaxing or resizing it with learned potentials"}, "ground_state": {"method": "r²SCAN", "program": "dft", "energy_above_hull_meV_per_atom": 0, "band_gap_eV": 2.47, "band_gap_with_spin_orbit_eV": 2.45, "magnetic_order": "none"}, "notes_on_the_results": {"notes": ["With 2% less and more volume (steps of 0.02 in ln V), and the shape and atoms relaxed, the pressure changes by +0.48 and −0.43 GPa, which is a bulk modulus of 22.7 GPa. Each 1% of volume changes a by 0.17%, b by 0.21% and c by 0.65%, and the angles too.", "The r²SCAN gap changes by −89 meV when squeezed and by +87 meV when stretched, so dE/d ln V is 4.42 eV and dE/dP is −194.4 meV per GPa.", "The least direct gap changes by −80 meV when squeezed and by +76 meV when stretched, so its dE/d ln V is 3.90 eV and its dE/dP is −171.6 meV per GPa."]}, "run_times": {"this_property": ["r²SCAN relaxation in a fixed cell, 7 runs (20 atoms, 90 k-points): from 20 s (1 step) to 95 s (6 steps) on 16 vCPUs (Intel Xeon), summing to 7.5 min.", "r²SCAN single point with band energies, 3 runs (20 atoms, 24 k-points, bands at 30 k-points): 13 to 27 s each on 16 vCPUs, summing to 56 s.", "Together these used 2.2 vCPU-hours."]}}